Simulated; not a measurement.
{"formula": "La2Ni3IrP4", "space_group": "P-4m2", "property": "magnetic moments under pressure", "method": {"name": "r²SCAN, from cells of slightly less and more volume with the shape and atoms relaxed, at 0 K", "program": "dft", "known_error": "In our tests of r²SCAN on three strongly magnetic metals, the net moment's fall with pressure was within 12% of the measured one in two of them, but three times too small in YFe₂, and in 29 crystals whose d ln m/d ln V was 1 or more, another meta-GGA found no magnetic order in half, and typically differed by a factor of two in the rest."}, "notes": ["The values leave out spin–orbit coupling.", "The remaining notes are on the crystal's structure and ground state.", "r²SCAN can give a metal moments that are too large, or that the real one lacks, and can choose the wrong order."], "caution": "Some of these results are doubtful; see the notes after them.", "values": {"log_moment_slope_with_log_volume": 1.2, "hydrostatic_bulk_modulus_GPa": 145}, "structure": {"cell": {"a": 4.1, "c": 9.435}, "sites": [["La", "2g", 0, 0.5, 0.2592], ["Ni", "1a", 0, 0, 0], ["Ni", "2g", 0, 0.5, 0.6085], ["Ir", "1b", 0.5, 0.5, 0], ["P", "1c", 0.5, 0.5, 0.5], ["P", "1d", 0, 0, 0.5], ["P", "2g", 0, 0.5, 0.8635]], "relaxed_in": "r²SCAN", "starting_structure": "a calculated one from the Alexandria database"}, "ground_state": {"method": "r²SCAN", "program": "dft", "energy_above_hull_meV_per_atom": 64, "magnetic_order": "ferromagnetic", "kind_of_order_is_decided_in_this_method": false}, "notes_on_the_results": {"notes": ["With 2% less and more volume (steps of 0.02 in ln V), and the shape and atoms relaxed, in the same magnetic order, the pressure changes by +3.04 and −2.75 GPa, which is a bulk modulus of 145 GPa. Each 1% of volume changes a by 0.34% and c by 0.32%.", "The integral of the spin density's size, which is 0.15 μB per atom, changes by −2.49% when squeezed and by +2.31% when stretched, so d ln m/d ln V is 1.20. The net moment changes by −0.030 and +0.028 μB per formula unit.", "Its elastic constants didn't settle whether the structure is mechanically stable, and these results are for it with its symmetry kept.", "The remaining notes are on the crystal's structure and ground state.", "The magnetic order is undecided, since the lowest states are too close to rank with confidence."]}, "run_times": {"this_property": ["r²SCAN relaxation in a fixed cell, 5 runs (10 atoms, 576 k-points, spin-polarised): from 36 s (3 steps) to 53 s (5 steps) on 16 vCPUs (AMD EPYC), summing to 3.8 min."]}}